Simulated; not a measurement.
{"formula": "ScMgAuZn", "space_group": "F-43m", "property": "relaxed structure and formation energy", "method": {"name": "r²SCAN", "program": "our DFT code", "known_error": "On alloys and other crystals with few anions or none in our tests, it missed measured formation enthalpies by 0.05 eV per atom and volumes by 1.5% on average. Its competing phases and elements may have used one too. Put on one zero, their energies agreed within 0.13 meV per atom in nine of ten, but about one magnetic run in fifty ended in another state."}, "notes": ["A learned potential took the relaxation's first steps, and DFT finished it. No distortion of lower symmetry was looked for, except any that an order of spins or orbitals brings, so the crystal may be unstable against one.", "The values with spin–orbit coupling rest on a further run, with no atom moved. All the others leave it out. In our tests on six compounds, our DFT code and VASP differed by 0.01 eV per atom on average in the coupling's effect on the formation energy.", "The hull is built from a list of measured and predicted phases of these elements, in the same method. Most of those were relaxed by a learned potential and then loosely by DFT, which in a few left the potential's cell as it was.", "In our tests the cohesive energies of 22 transition metals missed by 0.4 eV per atom on average, and a compound carries its elements' errors in proportion.", "The states at the Fermi level are averaged over about 0.1 eV.", "The formation energy is relative to hcp Sc (ferromagnetic in r²SCAN, unlike the real metal; the moments lower that metal by about 40 meV per Sc atom), hcp Mg, fcc Au and hcp Zn.", "Our list of phases has no other structure of this formula, so none was compared."], "values": {"formation_energy_eV_per_atom": -0.57, "energy_above_hull_meV_per_atom": 0, "cohesive_energy_eV_per_atom": 3.23, "band_gap_eV": 0.0, "states_at_fermi_level_per_eV_per_atom": 0.52, "unenhanced_sommerfeld_coefficient_mJ_per_K2_per_mol_of_atoms": 1.22, "density_g_per_cm3": 7.7, "volume_Å3_per_atom": 17.87, "magnetic_order": "none", "formation_energy_with_spin_orbit_eV_per_atom": -0.587, "band_gap_with_spin_orbit_eV": 0.0, "states_at_fermi_level_with_spin_orbit_per_eV_per_atom": 0.51, "dimensions_of_bonding": 3, "is_polar": false, "nearest_neighbours_Å": {"Mg–Au": 2.85, "Sc–Au": 2.85, "Sc–Zn": 2.85}, "neighbours": {"Sc": "4 Zn at 2.85 Å, 4 Au at 2.85 Å and 6 Mg at 3.29 Å", "Mg": "4 Au at 2.85 Å, 4 Zn at 2.85 Å and 6 Sc at 3.29 Å", "Au": "4 Sc at 2.85 Å, 4 Mg at 2.85 Å and 6 Zn at 3.29 Å", "Zn": "4 Sc at 2.85 Å, 4 Mg at 2.85 Å and 6 Au at 3.29 Å"}, "lowest_mixture_of_other_formulas": [{"formula": "ScZn2", "space_group": "P6/mmm", "share_of_atoms": 0.375, "formation_energy_eV_per_atom": -0.407, "structure_is_by_analogy": true}, {"formula": "ScMgAu2", "space_group": "Fm-3m", "share_of_atoms": 0.333, "formation_energy_eV_per_atom": -0.781, "structure_is_from": "the Materials Project"}, {"formula": "Mg3Au", "space_group": "P6_3cm", "share_of_atoms": 0.167, "formation_energy_eV_per_atom": -0.434, "structure_is_from": "the Materials Project"}, {"formula": "ScMgAu", "space_group": "Pnma", "share_of_atoms": 0.125, "formation_energy_eV_per_atom": -0.667, "structure_is_from": "OQMD"}], "energy_above_that_mixture_meV_per_atom": -1}, "structure": {"cell": {"a": 6.588}, "sites": [["Sc", "4a", 0, 0, 0], ["Mg", "4b", 0.5, 0.5, 0.5], ["Au", "4c", 0.25, 0.25, 0.25], ["Zn", "4d", 0.75, 0.75, 0.75]], "relaxed_in": "r²SCAN", "before_relaxation": {"source": "a calculated one from the Alexandria database", "space_group": "F-43m", "cell": {"a": 6.639}, "sites": [["Sc", "4a", 0, 0, 0], ["Mg", "4b", 0.5, 0.5, 0.5], ["Au", "4c", 0.25, 0.25, 0.25], ["Zn", "4d", 0.75, 0.75, 0.75]]}}, "notes_on_the_results": {"notes": ["No lower state came from starting with parallel or opposed spins."]}, "run_times": {"relaxation_and_ground_state": ["The learned potential PET-MAD, first guess at the structure, which DFT may not use (4 atoms): 10 s on 4 vCPUs (Intel Xeon).", "Our DFT code, r²SCAN single point, 8 runs: from 4 s (4 atoms, 432 k-points, light settings) to 16 s (8 atoms, 256 k-points, spin-polarised, light settings) on 4 vCPUs (AMD EPYC), summing to 66 s.", "Our DFT code, r²SCAN relaxation, 2 runs (4 atoms, 4 steps): 8 s (8×8×8 k-mesh) and 16 s (14×14×14 k-mesh) on 4 vCPUs (AMD EPYC).", "Our DFT code, r²SCAN single point with band energies (4 atoms, 9×9×9 k-mesh, bands at 108 k-points): 12 s on 4 vCPUs (AMD EPYC).", "Our DFT code, r²SCAN single point with density of states (4 atoms, 2,000 k-points): 11 s on 4 vCPUs (AMD EPYC).", "Our DFT code, r²SCAN+SOC single point with density of states (4 atoms, 2,000 k-points): 12 s on 16 vCPUs (AMD EPYC).", "Together these used 11 vCPU-minutes."]}}